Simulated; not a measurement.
{"formula": "Cu2GaBS4", "space_group": "I-4", "property": "lattice thermal conductivity", "of": {"temperature_K": 600}, "method": {"name": "the phonons' Boltzmann equation with three-phonon, four-phonon and isotope scattering, and wave-like tunnelling between branches, on forces from r²SCAN", "program": "The DFT code, phono3py 4.13 and FourPhonon 1.3, with our own scripts for the force constants", "known_error": "In our test of r²SCAN near 300 K on 7 crystals with such strongly damped phonons, it was typically a factor of 1.4 from the measured value, and mostly too low."}, "notes": ["The crystal is taken as perfectly ordered, and any mixing of its elements on one kind of site, as in a solid solution, would usually lower the conductivity, and greatly if their masses differ widely.", "The conductivity is a mean over directions, for the perfect lattice as it is at 0 K, whether or not that survives to this temperature.", "The force constants were fitted to the forces in 178 randomly displaced supercells, with Born charges found by perturbation theory with r²SCAN.", "The strongest bonds set the cubic forces' share, which says little of a loosely held atom.", "The carriers' medians are weighted by the heat that each mode carries, and that of the free path needn't be the product of the other two. These medians follow whichever modes still carry the heat, so more scattering can raise them.", "Branches are counted from the lowest at each wavevector.", "The phonons' mesh has 1,210 wavevectors, and a listed mode's share of the heat is that of all its equivalent wavevectors together. The modes nearest Γ also stand for the longer waves that the mesh misses, so their shares, and those of the lowest frequencies, depend on the mesh. The four-phonon rates are sampled at random, so the lifetime and share of a mode that is scattered mostly that way can be far off.", "Tunnelling between branches is in the conductivity, and is left out of the shares of the heat and of the medians.", "The grains' walls are taken to scatter every phonon. The values by axis within one grain have the bulk crystal's tunnelling.", "An element's sites are numbered in the order in which the structure lists them.", "Wavevectors q are in the reciprocal axes of the conventional cell.", "The remaining notes are on the crystal's structure and ground state.", "r²SCAN puts Cu's and Ag's filled d levels too high, so such a compound's gap is typically 0.6 to 1.1 eV too narrow, and can close."], "caution": "Some of these results are doubtful; see the notes after them.", "values": {"conductivity_W_per_m_K": 3.2, "conductivity_by_axis_W_per_m_K": {"a": 3.1, "b": 3.1, "c": 3.3}, "isotopically_pure_conductivity_W_per_m_K": 3.2, "conductivity_in_100_nm_grains_W_per_m_K": 2.0, "conductivity_by_axis_within_one_100_nm_grain_W_per_m_K": {"a": 2.1, "b": 2.1, "c": 2.0}, "frequency_below_which_heat_is_carried_in_100_nm_grains_cm-1": {"50%": 57, "90%": 91}, "percent_of_heat_by_the_lowest_three_branches_in_100_nm_grains": 91, "lattice_thermal_diffusivity_mm2_per_s": 1.3, "isochoric_heat_capacity_MJ_per_m3_K": 2.43, "heat_carriers": {"median_free_path_nm": 55, "median_speed_km_per_s": 3.0, "median_lifetime_ps": 14, "percent_of_heat_capacity_that_carries_half_the_heat": 0.4}, "frequency_below_which_heat_is_carried_cm-1": {"50%": 48, "90%": 80}, "percent_of_heat_by_frequency_cm-1": {"0 to 30": 15, "30 to 40": 22, "40 to 50": 14, "50 to 60": 15, "60 to 70": 14, "70 to 80": 9, "80 to 90": 3, "90 to 100": 2, "over 100": 5}, "percent_of_heat_by_branch": {"1": 37, "2": 35, "3": 23, "4": 1, "5": 2, "6": 0, "7 to 24": 3}, "modes_that_carry_the_most_heat": [{"branch": 3, "at": "q = (1/11, 0, 0)", "equivalent_wavevectors": 4, "frequency_cm-1": 34, "speed_km_per_s": 5.7, "lifetime_ps": 31, "percent_of_heat": 6.0}, {"branch": 3, "at": "q = (0, 0, 1/5)", "equivalent_wavevectors": 2, "frequency_cm-1": 39, "speed_km_per_s": 5.6, "lifetime_ps": 39, "percent_of_heat": 4.5}, {"branch": 3, "at": "q = (1/11, 0, 1/5)", "equivalent_wavevectors": 8, "frequency_cm-1": 56, "speed_km_per_s": 5.6, "lifetime_ps": 12, "percent_of_heat": 4.3}, {"branch": 2, "at": "q = (1/11, 0, 0)", "equivalent_wavevectors": 4, "frequency_cm-1": 23, "speed_km_per_s": 3.8, "lifetime_ps": 46, "percent_of_heat": 4.0}, {"branch": 1, "at": "q = (1/11, 0, 1/5)", "equivalent_wavevectors": 8, "frequency_cm-1": 24, "speed_km_per_s": 2.7, "lifetime_ps": 48, "percent_of_heat": 4.0}, {"branch": 2, "at": "q = (1/11, 0, 1/5)", "equivalent_wavevectors": 8, "frequency_cm-1": 35, "speed_km_per_s": 3.7, "lifetime_ps": 17, "percent_of_heat": 2.7}, {"branch": 2, "at": "q = (1/11, 1/11, 1/5)", "equivalent_wavevectors": 8, "frequency_cm-1": 34, "speed_km_per_s": 3.0, "lifetime_ps": 26, "percent_of_heat": 2.4}, {"branch": 1, "at": "q = (1/11, 1/11, 0)", "equivalent_wavevectors": 4, "frequency_cm-1": 23, "speed_km_per_s": 2.7, "lifetime_ps": 58, "percent_of_heat": 2.3}], "heat_capacity_weighted_anharmonic_linewidth_percent_of_frequency": 4.4, "cubic_forces_at_classical_thermal_displacements_percent_of_harmonic": 24, "four_phonon_percent_of_heat_carrying_phonons_scattering": 16, "tunnelling_percent_of_conductivity": 6}, "structure": {"cell": {"a": 5.138, "c": 9.851}, "sites": [["Cu", "2a", 0, 0, 0], ["Cu", "2c", 0, 0.5, 0.25], ["Ga", "2b", 0, 0, 0.5], ["B", "2d", 0, 0.5, 0.75], ["S", "8g", 0.2185, 0.2778, 0.8627]], "relaxed_in": "r²SCAN", "starting_structure": "a calculated one from the Open Quantum Materials Database"}, "ground_state": {"method": "r²SCAN", "program": "dft", "energy_above_hull_meV_per_atom": 9, "magnetic_order": "none"}, "notes_on_the_results": {"notes": ["The conductivity would be 18% higher without four-phonon scattering, and unchanged in the relaxation-time approximation.", "Our own correction for the longest sound waves, which phono3py's mesh samples poorly, gives 16% of the conductivity.", "Tunnelling isn't calculated again for the mean values without four-phonon scattering, with one isotope of each element and in grains, but is held at 0.20 W/(m K).", "By the fitted force constants, the lowest optical mode at Γ is 89 cm⁻¹, moving the atoms mostly perpendicular to c, with 76% of its kinetic energy on Cu (48% on Cu2 and 28% on Cu1) and 15% on S; and the lowest mode of the waves that double the cell, at q = (1/2, 0, 1/2), is 80 cm⁻¹, with 56% of its kinetic energy on Cu (36% on Cu2 and 19% on Cu1), 23% on S and 20% on Ga.", "At 600 K its phonons are strongly damped. Heat then also shifts their frequencies, which is left out, and can change the value by a third or more.", "A separate calculation of its harmonic spectrum, by frozen waves, found no imaginary mode at its own wavevectors."]}, "run_times": {"this_property": ["Drawing of randomly displaced supercells: 2 s on 4 vCPUs (AMD EPYC).", "r²SCAN single point, 70 runs: from 8 s to 23 s (both of those: 40 atoms, 12 k-points) on 16 vCPUs, summing to 13 min.", "r²SCAN single point, 112 runs: from 13 s (24 atoms, 16 k-points) to 35 s (24 atoms, 24 k-points) on 4 vCPUs (AMD EPYC), summing to 38 min.", "r²SCAN DFPT permittivity and Born charges with their ground state (8 atoms, 128 k-points, further k-points of its own for the field's response): 11 s on 16 vCPUs (AMD EPYC).", "phono3py and FourPhonon, phonon Boltzmann transport with three-phonon scattering and randomly sampled four-phonon processes, after a fit of force constants to given forces (8 atoms, 1,210 three-phonon q-points): 2.9 min on 16 vCPUs (AMD EPYC).", "Together these used 6.9 vCPU-hours."]}}